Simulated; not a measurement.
{"formula": "Be3N2", "space_group": "P6_3/mmc", "property": "refractive index and optical absorption", "method": {"name": "r²SCAN by independent particles, moved to HSE06's gap, without excitons, local fields, phonons or spin–orbit coupling", "program": "dft", "known_error": "In our tests on 54 crystals with direct gaps over 1.2 eV, it missed the refractive index measured below the gap by 3% on average, while Abbe numbers were about a quarter too high, and absorption near the edge was often only half the measured."}, "notes": ["The remaining notes are on the crystal's structure and ground state.", "A real form can lie above another if it is made at high pressure or temperature. DFT can also misrank two forms, as r²SCAN puts rutile above anatase, and hcp Co above bcc.", "The gap in r²SCAN is typically 20 to 30% too narrow, by our tests."], "caution": "The crystal's structure or ground state is in some doubt; see the notes after the results.", "values": {"refractive_index_at_long_wavelengths": 2.06, "electronic_permittivity": 4.25, "refractive_index_at_589_nm": 2.09, "refractive_index_at_589_nm_by_polarisation": {"across c": 2.03, "along c": 2.2}, "birefringence_at_long_wavelengths": 0.153, "birefringence_at_589_nm": 0.168, "abbe_number": 52, "onset_of_direct_absorption_at_1_per_μm_eV": 6.16, "onset_above_band_gap_eV": 1.52, "onset_of_direct_absorption_at_10_per_μm_eV": 6.23, "direct_absorption_at_589_nm_per_μm": 0, "efficiency_of_an_ideal_solar_cell_0.5_μm_thick_by_direct_absorption_percent": 0.0}, "structure": {"cell": {"a": 2.836, "c": 9.727}, "sites": [["Be", "2b", 0, 0, 0.25], ["Be", "4f", "1/3", "2/3", 0.0782], ["N", "2a", 0, 0, 0], ["N", "2c", "1/3", "2/3", 0.25]], "relaxed_in": "r²SCAN", "starting_structure": "a calculated one from the Materials Project"}, "ground_state": {"method": "r²SCAN", "program": "dft", "energy_above_hull_meV_per_atom": 31, "magnetic_order": "none"}, "notes_on_the_results": {"notes": ["Every transition is moved up by 0.72 eV, which makes the least direct gap 6.16 eV, as in HSE06. The band gap in HSE06 is 4.64 eV, and without phonons nothing is absorbed between the two.", "The transition across r²SCAN's least direct gap, at M, is forbidden or nearly so: its Kane energy 2|p|²/m is under 0.01 eV. The first transition at that point whose mean Kane energy is 1 eV or more lies 0.04 eV higher. But absorption is strong just above that gap, so the transition across the least direct gap doesn't describe the edge.", "Some polarisation reaches 1 per μm at 6.16 eV, and at 6.82 eV all of them do, a spread of 0.66 eV. By axis, it is first reached at 6.82 eV across c and 6.16 eV along c.", "Up to 13 eV, the mean ε₂, smoothed by 0.1 eV, has peaks of 8.7 at 10.3 eV and 8.3 at 12.1 eV.", "The onsets share the error of HSE06's gap. In our tests on crystals other than halides to which it gave 4 to 6 eV, HSE06 missed 14 measured band gaps by 0.4 eV on average, nearly always too narrow, and 28 edges of absorption by as much, either way.", "The remaining notes are on the crystal's structure and ground state.", "The crystal lies 31 meV per atom above another structure of this formula, a measured one (COD 7222775) in space group Ia-3."]}, "run_times": {"this_property": ["HSE06 single point with band energies (10 atoms, 98 k-points, bands at 1 k-point): 5 s on 16 vCPUs (AMD EPYC).", "r²SCAN single point with independent-particle optics (10 atoms, 300 k-points, 37 bands, k·p interpolation between the k-points): 12 s on 4 vCPUs (AMD EPYC).", "r²SCAN single point with independent-particle optics (10 atoms, 300 k-points, 1 k-point for the optics, 16 empty bands): 4 s on 4 vCPUs (AMD EPYC).", "Together these used 2.4 vCPU-minutes."]}}